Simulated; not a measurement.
{"formula": "NaBrF6", "space_group": "C2/m", "property": "one free layer's structure and bands, and the energy to peel it off the crystal", "method": {"name": "r²SCAN+rVV10, with HSE06 for the gap that is marked so", "program": "dft", "known_error": "In our tests its exfoliation energies lay within the wide scatter of measurements for three crystals and 35% under the one measurement for a fourth, the gaps of 11 monolayers were on average a fifth narrower than tunnelling spectra give on a substrate (which itself narrows them), and the ionisation energies of three dichalcogenides were within 0.15 eV of the usual values on a substrate, so that with the narrow gaps their affinities came out 0.4 to 0.6 eV too large, while wide-gap BN's ionisation energy was 1.5 eV too small. Those tests were all without HSE06."}, "notes": ["Here k is in the reciprocal vectors of the layer's cell.", "The layer's values leave out spin–orbit coupling.", "The shortest contact between the crystal's layers is F–F.", "The layer was relaxed with about 14 Å of vacuum between its images, keeping its symmetry, and wasn't tested for distortions or unstable vibrations. Its cell is converged to about 0.3% by its stress, with any steps made between relaxations in fixed cells.", "The space group and the ground state are the bulk crystal's, as are the sizes of the errors in the later notes, though their warnings about the method hold for the layer too.", "The remaining notes are on the crystal's structure and ground state.", "The gap of a halide in r²SCAN+rVV10 is typically 25 to 35% too narrow, by our tests."], "caution": "Some of these results are doubtful; see the notes after them.", "structure": {"free_layer": {"layer_group_in_its_standard_setting": "p112/m", "cell": {"a": 5.282, "b": 5.293, "gamma": 102.42}, "columns": ["element", "x", "y", "height_Å"], "atoms": [["Na", 0.0, 0.0, 0.0], ["Br", 0.5, 0.5, 0.0], ["F", 0.2958, 0.2935, -1.293], ["F", 0.7042, 0.7065, -1.293], ["F", 0.2696, 0.7252, 0.0], ["F", 0.7304, 0.2748, 0.0], ["F", 0.2958, 0.2935, 1.293], ["F", 0.7042, 0.7065, 1.293]], "relaxed_in": "r²SCAN+rVV10"}, "bulk_crystal": {"cell": {"a": 5.448, "b": 8.14, "c": 5.073, "beta": 101.65}, "sites": [["Na", "2a", 0, 0, 0], ["Br", "2d", 0, 0.5, 0.5], ["F", "4i", 0.2414, 0, 0.6918], ["F", "8j", 0.1752, 0.3415, 0.7358]], "relaxed_in": "r²SCAN+rVV10", "starting_structure": "a calculated one from the Alexandria database"}}, "values": {"exfoliation_energy_meV_per_Å2": 13.1, "exfoliation_energy_meV_per_atom": 44, "layer_band_gap_eV": 4.33, "layer_gap_is_direct": null, "layer_least_direct_gap_eV": 4.34, "layer_least_direct_gap_at": "k = (0.5, −0.5)", "layer_band_gap_hse06_eV": 5.27, "layer_ionisation_energy_eV": 9.06, "layer_electron_affinity_eV": 4.73, "layer_magnetic_order": "none", "layer_thickness_between_outermost_nuclei_Å": 2.59, "layer_strain_when_freed_percent": {"least": -3.1, "greatest": 4.1}, "layer_spacing_in_the_crystal_Å": 4.07, "shortest_contact_between_layers_Å": 2.82}, "ground_state": {"method": "r²SCAN+rVV10", "program": "dft", "energy_above_hull_meV_per_atom": 19, "magnetic_order": "none"}, "notes_on_the_results": {"notes": ["The layer's gap comes out indirect, with its valence top at k = (0, 0.5) and its conduction bottom at k = (0.5, −0.5), but by under 0.1 eV, too little for the method to settle.", "In HSE06, by the DFT code, at the same positions and without spin–orbit coupling, the layer's gap is 5.27 eV, direct or nearly so. The crystal's gap in HSE06 is 4.98 eV.", "The remaining notes are on the crystal's structure and ground state.", "The crystal lies 19 meV per atom above another structure of this formula, one from our own calculations in space group R-3."]}, "run_times": {"this_property": ["r²SCAN+rVV10 single point, 12 runs (8 atoms): from 6 s (175 k-points) to 12 s (25 k-points, cell with vacuum) on 4 vCPUs (AMD EPYC), summing to 1.7 min.", "r²SCAN+rVV10 relaxation in a fixed cell, 7 runs (8 atoms, 25 k-points, cell with vacuum): from 5 s (4 steps) to 11 s (8 steps) on 16 vCPUs (AMD EPYC), summing to 55 s.", "r²SCAN+rVV10 single point with band energies (8 atoms, 25 k-points, bands at 65 k-points, cell with vacuum): 9 s on 16 vCPUs (AMD EPYC).", "r²SCAN+rVV10 single point with band energies (8 atoms, 25 k-points, bands at 20 k-points, cell with vacuum): 15 s on 4 vCPUs (AMD EPYC).", "HSE06 single point with band energies, 2 runs (8 atoms): 6 s (45 k-points, bands at 4 k-points) and 30 s (16 k-points, bands at 3 k-points, cell with vacuum) on 16 vCPUs (AMD EPYC).", "Together these used 34 vCPU-minutes."]}}